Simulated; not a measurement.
{"formula": "Hf8Sn", "space_group": "I4/mmm", "property": "relaxed structure and formation energy", "method": {"name": "r²SCAN", "program": "dft", "known_error": "On alloys and other crystals with few anions or none in our tests, it missed measured formation enthalpies by 0.05 eV per atom and volumes by 1.5% on average. Its competing phases and elements may have used any of our builds. Put on one zero, their energies agreed within 0.13 meV per atom in nine of ten, but about one magnetic run in fifty ended in another state."}, "notes": ["A learned potential took the relaxation's first steps, and DFT finished it. No distortion of lower symmetry was looked for, except any that an order of spins or orbitals brings, so the crystal may be unstable against one.", "The values with spin–orbit coupling rest on a further run, with no atom moved. All the others leave it out.", "The hull is built from a list of measured and predicted phases of these elements, in the same method. Most of those were relaxed by a learned potential and then loosely by DFT, which in a few left the potential's cell as it was.", "In our tests the cohesive energies of 22 transition metals missed by 0.4 eV per atom on average, and a compound carries its elements' errors in proportion.", "The states at the Fermi level are averaged over about 0.1 eV.", "A label such as Hf1 counts that element's sites, in the structure's order.", "The formation energy is relative to hcp Hf and grey Sn.", "Our list of phases has no other structure of this formula, so none was compared.", "r²SCAN puts grey tin, the reference for Sn, about 0.1 eV per atom too far below white tin, the metal (against the real difference in Mehl et al., arXiv:2010.07168). So a metal's formation energy can be about 0.1 eV too high for each Sn atom, as our fit to measured intermetallics also finds, with a wide scatter. That changes its energy above the hull only where elemental Sn is a competing phase."], "values": {"formation_energy_eV_per_atom": -0.108, "energy_above_hull_meV_per_atom": 20, "cohesive_energy_eV_per_atom": 6.13, "band_gap_eV": 0.0, "states_at_fermi_level_per_eV_per_atom": 1.01, "unenhanced_sommerfeld_coefficient_mJ_per_K2_per_mol_of_atoms": 2.38, "density_g_per_cm3": 12.9, "volume_Å3_per_atom": 22.13, "magnetic_order": "none", "formation_energy_with_spin_orbit_eV_per_atom": -0.109, "band_gap_with_spin_orbit_eV": 0.0, "states_at_fermi_level_with_spin_orbit_per_eV_per_atom": 1.02, "dimensions_of_bonding": 3, "is_polar": false, "nearest_neighbours_Å": {"Hf–Hf": 3.09, "Hf–Sn": 3.15}, "neighbours": {"Hf1": "10 Hf at 3.09 to 3.24 Å and 2 Sn at 3.15 Å [cuboctahedron]", "Hf2": "11 Hf at 3.11 to 3.18 Å and 1 Sn at 3.22 Å [cuboctahedron]", "Sn": "12 Hf (8 at 3.15 and 4 at 3.22 Å) [cuboctahedron]"}, "lowest_mixture_of_other_formulas": [{"formula": "Hf", "share_of_atoms": 0.704}, {"formula": "Hf5Sn3", "space_group": "P6_3/mcm", "share_of_atoms": 0.296, "formation_energy_eV_per_atom": -0.433, "structure_is_from": "the Materials Project"}], "energy_above_that_mixture_meV_per_atom": 20}, "structure": {"cell": {"a": 9.597, "c": 4.324}, "sites": [["Hf", "8h", 0.3313, 0.3313, 0], ["Hf", "8i", 0.3353, 0, 0], ["Sn", "2a", 0, 0, 0]], "relaxed_in": "r²SCAN", "before_relaxation": {"source": "a calculated one from the Alexandria database", "space_group": "I4/mmm", "cell": {"a": 9.588, "c": 4.346}, "sites": [["Hf", "8h", 0.3317, 0.3317, 0], ["Hf", "8i", 0.3346, 0, 0], ["Sn", "2a", 0, 0, 0]]}}, "notes_on_the_results": {"notes": ["The relaxed crystal is itself among the listed phases, one from Alexandria.", "No lower state came from starting with parallel or opposed spins."]}, "run_times": {"relaxation_and_ground_state": ["The learned potential PET-MAD, first guess at the structure, which DFT may not use (9 atoms): 13 s on 4 vCPUs (AMD EPYC).", "r²SCAN single point, 16 runs: from 9 s (9 atoms, 48 k-points, spin-polarised) to 58 s (9 atoms, 160 k-points, spin-polarised, light settings) on 4 vCPUs (Intel Xeon), summing to 8.6 min.", "r²SCAN single point, 2 runs (18 atoms, 80 k-points, spin-polarised, light settings): 15 to 18 s each on 16 vCPUs (Intel Xeon).", "r²SCAN relaxation (9 atoms, 192 k-points, 5 steps): 18 s on 4 vCPUs (Intel Xeon).", "r²SCAN single point with band energies (9 atoms, 320 k-points, bands at 129 k-points): 19 s on 16 vCPUs (Intel Xeon).", "r²SCAN single point with density of states (9 atoms, 81 k-points, 648-point k-mesh for the density of states): 21 s on 4 vCPUs (Intel Xeon).", "r²SCAN+SOC single point with density of states (9 atoms, 81 k-points, 648-point k-mesh for the density of states): 28 s on 16 vCPUs (Intel Xeon).", "Together these used 59 vCPU-minutes."]}}